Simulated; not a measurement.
{"formula": "KAgTe", "space_group": "P6_3/mmc", "property": "band gap", "method": {"name": "HSE06, without phonons or spin–orbit coupling, but for the values that name the coupling", "program": "dft", "known_error": "In our tests on 80 compounds of Cu or Ag, HSE06 missed the measured gap by 0.35 eV on average, and was usually too narrow."}, "notes": ["The change that spin–orbit coupling makes to the gap is from HSE06 made self-consistent with it."], "values": {"band_gap_eV": 1.42, "gap_type": "direct", "valence_top_at": "Γ", "conduction_bottom_at": "Γ", "least_direct_gap_eV": 1.42, "band_gap_with_spin_orbit_eV": 1.22, "least_direct_gap_with_spin_orbit_eV": 1.22}, "structure": {"cell": {"a": 4.777, "c": 9.314}, "sites": [["K", "2a", 0, 0, 0], ["Ag", "2c", "1/3", "2/3", 0.25], ["Te", "2d", "1/3", "2/3", 0.75]], "relaxed_in": "r²SCAN+rVV10", "starting_structure": "a calculated one, made by putting other elements into a structure from the Materials Project or the Crystallography Open Database and relaxing it with the learned potential PET-OMat"}, "ground_state": {"method": "r²SCAN+rVV10", "program": "dft", "energy_above_hull_meV_per_atom": 0, "band_gap_eV": 0.97, "band_gap_with_spin_orbit_eV": 0.82, "magnetic_order": "none"}, "run_times": {"this_property": ["HSE06 single point with band energies (6 atoms, 108 k-points, bands at 1 k-point): 13 s on 16 vCPUs (AMD EPYC).", "HSE06 single point, 2 runs (6 atoms): 7 s (32 k-points) and 10 s (108 k-points) on 16 vCPUs.", "HSE06+SOC single point (6 atoms, 32 k-points): 15 s on 16 vCPUs (AMD EPYC).", "Together these used 12 vCPU-minutes."]}}